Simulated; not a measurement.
{"formula": "Fe3Pd3Pt2", "space_group": "Pmmm", "property": "magnetic moments under pressure", "method": {"name": "r²SCAN, from cells of slightly less and more volume with the shape and atoms relaxed, at 0 K", "program": "dft", "known_error": "In our tests of r²SCAN on three strongly magnetic metals, the net moment's fall with pressure was within 12% of the measured one in two of them, but three times too small in YFe₂, and in 29 crystals whose d ln m/d ln V was 1 or more, another meta-GGA found no magnetic order in half, and typically differed by a factor of two in the rest."}, "notes": ["The values leave out spin–orbit coupling.", "The remaining notes are on the crystal's structure and ground state.", "r²SCAN puts the magnetic metals Cr, Fe and Co too low in energy beside many of their compounds, so one that has been made can seem unstable, most of all where that element is among its competing phases.", "r²SCAN can give a metal moments that are too large, or that the real one lacks, and can choose the wrong order."], "values": {"log_moment_slope_with_log_volume": 0.3, "hydrostatic_bulk_modulus_GPa": 200}, "structure": {"cell": {"a": 3.846, "b": 3.889, "c": 7.572}, "sites": [["Fe", "1a", 0, 0, 0], ["Fe", "1c", 0, 0, 0.5], ["Fe", "1f", 0.5, 0.5, 0], ["Pd", "1h", 0.5, 0.5, 0.5], ["Pd", "2r", 0, 0.5, 0.2423], ["Pt", "2s", 0.5, 0, 0.2412]], "relaxed_in": "r²SCAN", "starting_structure": "a calculated one from the Alexandria database"}, "ground_state": {"method": "r²SCAN", "program": "dft", "energy_above_hull_meV_per_atom": 16, "magnetic_order": "ferromagnetic"}, "notes_on_the_results": {"notes": ["With 2% less and more volume (steps of 0.02 in ln V), and the shape and atoms relaxed, in the same magnetic order, the pressure changes by +4.20 and −3.79 GPa, which is a bulk modulus of 200 GPa. Each 1% of volume changes a by 0.34%, b by 0.34% and c by 0.31%.", "The integral of the spin density's size, which is 1.59 μB per atom, changes by −0.61% when squeezed and by +0.59% when stretched, so d ln m/d ln V is 0.30. The net moment changes by −0.068 and +0.069 μB per formula unit."]}, "run_times": {"this_property": ["r²SCAN relaxation in a fixed cell, 6 runs (8 atoms, 800 k-points, spin-polarised): from 19 s (4 steps) to 58 s (3 steps) on 16 vCPUs, summing to 4.2 min."]}}